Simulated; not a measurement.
{"formula": "Y3Fe5O12", "space_group": "Ia-3d", "property": "relaxed structure and ground state", "method": {"name": "LAK", "program": "VASP 6.6.1", "in_general": "The crystal is relaxed with density functional theory in VASP, a plane-wave PAW code, using LAK, a meta-GGA functional, with spin. DFT starts from a learned potential's guess (PET-MAD or PET-OMat) where that lies near the starting structure, and from the starting structure too where the guess goes far. A few collinear magnetic orders are tried wherever a moment survives, and the relaxation keeps the starting symmetry unless such an order lowers it. All this is at 0 K, for perfectly ordered crystals, without zero-point energy, spin–orbit coupling, a Hubbard U or long-range dispersion forces. VASP gives the energies, forces and stresses, and our own optimiser moves the atoms and the cell, with the stress corrected for the finite cutoff."}, "values": {"volume_Å3_per_atom": 12.15, "density_g_per_cm3": 5.04, "formation_energy_eV_per_atom": -2.648, "band_gap_eV": 1.95, "least_direct_gap_eV": 2.08, "magnetic_order": "ferrimagnetic", "net_spin_moment_μB_per_formula_unit": 5.0, "largest_atomic_spin_moment_μB": 3.94}, "structure": {"cell": {"a": 12.481}, "sites": [["Y", "24c", 0.125, 0, 0.25], ["Fe", "16a", 0, 0, 0], ["Fe", "24d", 0.375, 0, 0.25], ["O", "96h", 0.0271, 0.0561, 0.6506]], "relaxed_in": "LAK", "starting_structure": "a measured one from the Crystallography Open Database", "before_relaxation": {"space_group": "Ia-3d", "cell": {"a": 12.375}, "sites": [["Y", "24c", 0.125, 0, 0.25], ["Fe", "16a", 0, 0, 0], ["Fe", "24d", 0.375, 0, 0.25], ["O", "96h", 0.0269, 0.057, 0.6501]]}}, "measured": ["Measured at an unlisted temperature: a = 12.375 Å (Nakatsuka et al., Acta Crystallographica B, 1995; COD 2101364). The relaxed volume is 2.6% larger. In the measured cell, the relaxed fractional coordinates put every atom within 0.02 Å of its measured place."], "notes_on_the_results": {"notes": ["Relaxed Y₃Fe₅O₁₂: space group Ia-3d, 80 atoms in the primitive cell, 12.15 Å³ per atom, 5.04 g/cm³", "Neighbours: Y has 8 O (4 at 2.37 and 4 at 2.46 Å). Fe1 has 6 O at 2.03 Å [FeO₆ octahedron, angles 84 to 96°]. Fe2 has 4 O at 1.88 Å [FeO₄ tetrahedron, angles 99 to 115°]. O has 2 Fe at 1.88 and 2.03 Å (126° apart) and 2 Y at 2.37 and 2.46 Å. The shortest Y–Fe distance is 3.12 Å, Fe–Fe 3.49 Å and Y–Y 3.82 Å.", "Formation energy: −2.648 eV per atom, from hcp Y (space group P6_3/mmc, ferromagnetic in LAK, unlike the real metal), ferromagnetic bcc Fe (space group Im-3m) and O₂ molecules.", "Magnetism: undecided, since a doubled cell would be over our limit of 80 atoms, and so no order that alternates from cell to cell was tried. The results here are for the lowest order that was found without doubling the cell, which is ferrimagnetic, with a net moment of 5.00 μB per formula unit (μ₀M = 0.240 T). Spins are opposed in all of the Fe1–Fe2 pairs at 3.49 Å and in none of the Fe2–Fe2 pairs at 3.82 Å. The moments within atomic spheres, whose radii are about 0.4 of each atom's shortest bond and so grow with it, are Fe1 −3.94, Fe2 3.67, O 0.08 μB.", "This is the lowest state found from four collinear starts. On the structure relaxed from parallel spins, rougher runs with fewer k-points give the states these energies in meV per Fe, by the share of Fe1–Fe2 pairs that are opposed: this order (all at 3.50 Å), −215; half at 3.50 Å, −119; parallel, 0; no moments, +2272. With each relaxed and with the full k-points, this state lies 226 meV per Fe below parallel spins. In the list, the state at +2272 is a metal.", "Band gap (LAK): 1.95 eV, from the top of the valence bands at Γ in the majority spin to the bottom of the conduction bands at Γ in the other. The least direct gap within one spin is 2.08 eV, at Γ."]}, "run_times": {"this_calculation": ["The learned potential PET-OMat, first guess at the structure, which DFT may not use (80 atoms): 10 s on 4 vCPUs (Intel Xeon).", "VASP, LAK single point, 7 runs (80 atoms, spin-polarised): from 36 min to 1.9 h (both of those: 2×2×2 k-mesh, light settings) on 16 vCPUs, summing to 7.6 h.", "VASP, LAK single point (80 atoms, 2×2×2 k-mesh, light settings): 56 min on 4 vCPUs (Intel Xeon).", "The learned potential PET-OMat, finite-difference Hessian to precondition DFT's relaxation, 2 runs (80 atoms): 12 to 13 s each on 4 vCPUs.", "VASP, LAK relaxation, 2 runs (80 atoms, 2×2×2 k-mesh, spin-polarised, 4 steps): 2.3 to 3.3 h each on 16 vCPUs (Intel Xeon).", "VASP, LAK single point with band energies (80 atoms, 3×3×3 k-mesh, bands at 10 k-points, spin-polarised): 99 min on 32 vCPUs (AMD EPYC).", "Together these used 267 vCPU-hours."]}}